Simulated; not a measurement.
{"formula": "LaIr2", "space_group": "Fd-3m", "property": "relaxed structure and ground state", "method": {"name": "rev-vdW-DF2", "program": "VASP 6.6.1", "in_general": "The crystal is relaxed with density functional theory in VASP, a plane-wave PAW code, using rev-vdW-DF2, a nonlocal van der Waals functional, with spin. DFT starts from a learned potential's guess (PET-MAD or PET-OMat) where that lies near the starting structure, and from the starting structure too where the guess goes far. A few collinear magnetic orders are tried wherever a moment survives, and the relaxation keeps the starting symmetry unless such an order lowers it. All this is at 0 K, for perfectly ordered crystals, without zero-point energy, spin–orbit coupling or a Hubbard U. VASP gives the energies, forces and stresses, and our own optimiser moves the atoms and the cell, with the stress corrected for the finite cutoff."}, "values": {"volume_Å3_per_atom": 18.98, "density_g_per_cm3": 15.26, "formation_energy_eV_per_atom": -0.738, "band_gap_eV": 0.0, "magnetic_order": "none"}, "structure": {"origin_choice": 2, "cell": {"a": 7.695}, "sites": [["La", "8a", 0.125, 0.125, 0.125], ["Ir", "16d", 0.5, 0.5, 0.5]], "relaxed_in": "rev-vdW-DF2", "starting_structure": "a measured one from the Crystallography Open Database", "before_relaxation": {"space_group": "Fd-3m", "origin_choice": 2, "cell": {"a": 7.686}, "sites": [["La", "8a", 0.125, 0.125, 0.125], ["Ir", "16d", 0.5, 0.5, 0.5]]}}, "measured": ["Measured at an unlisted temperature: a = 7.686 Å (Compton and Matthias, Acta Crystallographica 12, 651, 1959; COD 2310884). The relaxed volume is 0.3% larger."], "notes_on_the_results": {"notes": ["Relaxed LaIr₂: space group Fd-3m, 6 atoms in the primitive cell, 18.98 Å³ per atom, 15.26 g/cm³", "Neighbours: La has 12 Ir at 3.19 Å and 4 La at 3.33 Å. Ir has 6 Ir at 2.72 Å and 6 La at 3.19 Å [icosahedron].", "Formation energy: −0.738 eV per atom, from double hcp La (space group P6_3/mmc) and fcc Ir (space group Fm-3m).", "Magnetism: no moments. No lower state came from starting with parallel spins.", "Band gap (rev-vdW-DF2): none, so it is a metal. The density of states at the Fermi level, averaged over about 0.1 eV, is 0.36 per eV per atom."]}, "run_times": {"this_calculation": ["VASP, rev-vdW-DF2 single point, 4 runs (6 atoms): from 34 s (6×6×6 k-mesh, light settings) to 94 s (6×6×6 k-mesh, spin-polarised, light settings) on 16 vCPUs (AMD EPYC), summing to 3.6 min.", "The learned potential PET-OMat, finite-difference Hessian to precondition DFT's relaxation (6 atoms): 8 s on 4 vCPUs (AMD EPYC).", "VASP, rev-vdW-DF2 relaxation (6 atoms, 6×6×6 k-mesh, 3 steps): 86 s on 16 vCPUs (AMD EPYC).", "VASP, rev-vdW-DF2 single point with band energies (6 atoms, 7×7×7 k-mesh, bands at 45 k-points): 85 s on 16 vCPUs (AMD EPYC).", "Together these used 1.7 vCPU-hours."]}}